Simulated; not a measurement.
{"formula": "CuCo2F9", "space_group": "C2", "property": "refractive index and optical absorption", "method": {"name": "r²SCAN+U by independent particles, moved to HSE06's gap, without excitons, local fields, phonons or spin–orbit coupling", "program": "dft", "known_error": "We have no test on magnets, and in our tests on 54 other crystals with direct gaps over 1.2 eV, it missed the refractive index measured below the gap by 3% on average."}, "notes": ["The onsets share the error of HSE06's gap. In our tests on 44 magnetic insulators of 3d metals, HSE06 missed the measured gap, mostly an edge of absorption, by 0.7 eV on average, and was usually too wide.", "The remaining notes are on the crystal's structure and ground state.", "r²SCAN+U can choose the wrong magnetic order, or give one to a crystal that really has none.", "With a U, an order of the d orbitals can distort a crystal far more than it really does."], "caution": "Some of these results are doubtful; see the notes after them.", "values": {"refractive_index_at_long_wavelengths": 1.78, "electronic_permittivity": 3.16, "refractive_index_at_589_nm": 1.88, "refractive_index_at_589_nm_by_polarisation": {"at 36° from c": 1.86, "at 3° from b": 1.89, "at 37° from a": 1.89}, "birefringence_at_long_wavelengths": 0.032, "birefringence_at_589_nm": 0.035, "abbe_number": 9.0, "onset_of_direct_absorption_at_1_per_μm_eV": 3.29, "onset_above_band_gap_eV": 0.28, "onset_of_direct_absorption_at_10_per_μm_eV": 3.5, "direct_absorption_at_589_nm_per_μm": 0, "efficiency_of_an_ideal_solar_cell_0.5_μm_thick_by_direct_absorption_percent": 2.5}, "structure": {"cell": {"a": 9.275, "b": 5.334, "c": 6.532, "beta": 90.34}, "sites": [["Cu", "2a", 0, 0, 0], ["Co", "4c", 0.1668, 0.5039, 0.3307], ["F", "2b", 0, 0.5164, 0.5], ["F", "4c", 0.0848, 0.2424, 0.1677], ["F", "4c", 0.0867, 0.743, 0.1614], ["F", "4c", 0.1623, 0.9957, 0.832], ["F", "4c", 0.2493, 0.2785, 0.508]], "relaxed_in": "r²SCAN+U (U = 2.3 eV on Co)", "starting_structure": "a calculated one, made by putting other elements into a structure from the Materials Project or the Crystallography Open Database and relaxing it with the learned potential PET-OMat"}, "ground_state": {"method": "r²SCAN+U", "program": "dft", "energy_above_hull_meV_per_atom": 25, "magnetic_order": "antiferromagnetic"}, "notes_on_the_results": {"notes": ["Every transition is moved up by 1.55 eV, which makes the least direct gap 3.02 eV, as in HSE06. That is also its band gap, to within 0.02 eV.", "The transition across r²SCAN+U's least direct gap is forbidden or nearly so: its Kane energy 2|p|²/m is under 0.01 eV. No transition at that point up to 3.0 eV higher has a mean Kane energy of 1 eV.", "Some polarisation reaches 1 per μm at 3.19 eV, and at 3.44 eV all of them do, a spread of 0.24 eV. The first polarisation lies nearly perpendicular to the bc plane and the last at 6° from c, 88° apart. In between, the strongest absorption falls back to 1.7 per μm, at 3.27 eV.", "Up to 10 eV, the mean ε₂, smoothed, has peaks of 5.5 at 4.1 eV, 4.3 at 5.5 eV, 2.0 at 6.8 eV and 0.58 at 8.8 eV.", "Sunlight (AM1.5G) offers 1.8 mA/cm² above the band gap of 3.02 eV, of which a film 500 nm thick on a mirror, with no reflection at its front, absorbs 1.0. With only the radiative loss of a perfect absorber with that gap, a film's efficiency would be 2.5%. That is as uncertain as the absorption near the edge.", "The shift exceeds the gap that it corrects, so the strength of the absorption near the edge is uncertain. Where that absorption is strong, the index is uncertain too, even at long wavelengths. In a magnet one shift for all transitions is crude, and those within an ion's own shell, which colour many such crystals, are missing.", "The remaining notes are on the crystal's structure and ground state.", "The crystal's relaxation began in space group P-3m1 with 12 atoms in the primitive cell, and didn't keep that symmetry.", "The crystal has moments on Cu, which has no U, and in our tests on such compounds the gap in r²SCAN+U was typically a third of HSE06's."]}, "run_times": {"this_property": ["HSE06 single point with band energies (24 atoms, 30 k-points, bands at 4 k-points, spin-polarised): 1.9 min on 16 vCPUs (AMD EPYC).", "r²SCAN+U single point with independent-particle optics, 2 runs (24 atoms, 120 k-points, spin-polarised): 62 s (1 k-point for the optics, 51 empty bands) and 16 min (91 empty bands) on 16 vCPUs (AMD EPYC).", "Together these used 5.2 vCPU-hours."]}}